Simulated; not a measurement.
{"formula": "Ti5Si2As2", "space_group": "Cmce", "property": "orbital make-up of the electronic states", "method": {"name": "r²SCAN, with Löwdin's projections of the states", "program": "our DFT code", "known_error": "In our tests on 61 crystals, our DFT code and VASP agreed within 0.05 eV on a centre and 1 point on a share nine times in ten, but another choice of orbitals often changes a share by 10 to 60% of itself, and typically moves a centre by 0.1 eV, or by 0.3 for an early metal's d and 0.7 for a metal's p."}, "notes": ["Our DFT code projects the states on free atoms' orbitals, made orthogonal by Löwdin's method, and our own script averages over energy, so counts and shares are approximate.", "A shell's centre is the mean energy of the middle 80% of its filled states, over all its element's atoms, and its marks are the means around their 10% and 90% points. Its count includes its share of the bonds, so a formally empty shell has one too.", "Energies are from the Fermi level, and states are counted down to −17 eV. A shell may have gaps between its marks, so its centre is a mean and needn't be a level. Weight in a distant band can pull a mark far out, and the centre too.", "Densities of states are of both spins, and are converged to about 5%, except beside narrow peaks and in dips. Those at the Fermi level are averaged over about 0.1 eV, so beside a steep edge they take in its tail.", "The rest of the states lies in shells that aren't named, such as most elements' outer s, or in no orbital, as between the atoms. Most metals' empty p shells aren't projected on, so their neighbours' counts and shares take in part of that weight."], "values": {"filled_shells": {"Ti 3d": {"electrons_per_atom": 3.0, "centre_eV": -2.05, "lower_mark_eV": -5.6, "upper_mark_eV": -0.4}, "Si 3p": {"electrons_per_atom": 3.1, "centre_eV": -3.55, "lower_mark_eV": -6.7, "upper_mark_eV": -1.9}, "As 4s": {"electrons_per_atom": 1.6, "centre_eV": -11.83, "lower_mark_eV": -12.6, "upper_mark_eV": -9.6}, "As 4p": {"electrons_per_atom": 3.8, "centre_eV": -3.87, "lower_mark_eV": -5.6, "upper_mark_eV": -2.1}}, "states_at_the_fermi_level_per_eV_per_atom": 0.34, "mean_states_per_eV_per_atom_in_ranges_from_the_fermi_level": {"−1.5 to 0 eV": 0.59, "−0.3 to 0 eV": 0.37, "0 to 0.3 eV": 0.55, "0 to 1.5 eV": 0.83}, "shares_at_the_fermi_level_percent": {"Ti 3d": 88, "Si 3p": 3, "As 4p": 3, "the rest": 6}, "states_at_the_fermi_level_per_eV_per_atom_of_its_element": {"Ti 3d": 0.53, "Si 3p": 0.046, "As 4s": 0.002, "As 4p": 0.046}}, "structure": {"cell": {"a": 12.75, "b": 6.699, "c": 6.624}, "sites": [["Ti", "4a", 0, 0, 0], ["Ti", "16g", 0.1337, 0.1641, 0.3344], ["Si", "8f", 0, 0.1287, 0.6273], ["As", "8d", 0.2034, 0, 0]], "relaxed_in": "r²SCAN", "starting_structure": "a calculated one from the Alexandria database"}, "ground_state": {"method": "r²SCAN", "program": "our DFT code", "energy_above_hull_meV_per_atom": 0, "magnetic_order": "none"}, "notes_on_the_results": {"notes": ["Within 1.5 eV of the Fermi level the density of states, per eV and atom and averaged over about 0.1 eV, is highest (1.23) at the upper end of that range. Within 1.5 eV of the Fermi level it is lowest (0.29) at −1.15 eV."]}, "run_times": {"this_property": ["Our DFT code, r²SCAN single point with density of states (18 atoms, 6×6×6 k-mesh, 1,210-point k-mesh for the density of states): 52 s on 16 vCPUs (AMD EPYC)."]}}